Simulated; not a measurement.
{"formula": "Nb4Pd3Se12", "space_group": "C2/m", "property": "electric field gradients and quadrupole couplings", "method": {"name": "r²SCAN+rVV10", "program": "dft", "known_error": "In our tests on 74 crystals, 83 quadrupole couplings of various elements lay typically 10% from the measured ones, and within 25% four times in five, though small ones can be far off."}, "notes": ["The gradients are for atoms at rest. Vzz is the tensor's principal value of largest size. A coupling is the size of eQVzz/h, for the isotope's tabulated quadrupole moment Q (Stone, IAEA, INDC(NDS)-0833, 2021). A site's number counts its element's sites in the structure's order."], "caution": "Some of these results are doubtful; see the notes after them.", "values": {"sites": {"Pd1": {"Vzz_1e21_V_per_m2": null}, "Pd2": {"Vzz_1e21_V_per_m2": null}, "Nb1": {"Vzz_1e21_V_per_m2": -7.15, "asymmetry": 0.85, "Vzz_axis": "at 44° to its shortest bond (to Se)", "isotope": "93Nb", "quadrupole_coupling_size_MHz": 55.3, "highest_NQR_line_MHz": 8.65}, "Nb2": {"Vzz_1e21_V_per_m2": -8.71, "asymmetry": 0.45, "Vzz_axis": "at 34° to its shortest bond (to Se)", "isotope": "93Nb", "quadrupole_coupling_size_MHz": 67.4, "highest_NQR_line_MHz": 11.1}, "Se1": {"Vzz_1e21_V_per_m2": 10.7, "asymmetry": 0.26}, "Se2": {"Vzz_1e21_V_per_m2": -4.11, "asymmetry": 0.76}, "Se3": {"Vzz_1e21_V_per_m2": -20.9, "asymmetry": 0.16}, "Se4": {"Vzz_1e21_V_per_m2": 12.2, "asymmetry": 0.67}, "Se5": {"Vzz_1e21_V_per_m2": 19.3, "asymmetry": 0.2}, "Se6": {"Vzz_1e21_V_per_m2": 11.7, "asymmetry": 0.65}}}, "structure": {"cell": {"a": 13.26, "b": 3.513, "c": 19.72, "beta": 113.83}, "sites": [["Pd", "2a", 0, 0, 0], ["Pd", "4i", 0.2503, 0, 0.287], ["Nb", "4i", 0.2431, 0, 0.5885], ["Nb", "4i", 0.3617, 0, 0.8488], ["Se", "4i", 0.021, 0, 0.8829], ["Se", "4i", 0.1335, 0, 0.4404], ["Se", "4i", 0.1602, 0, 0.7607], ["Se", "4i", 0.1986, 0, 0.0767], ["Se", "4i", 0.4004, 0, 0.4165], ["Se", "4i", 0.395, 0, 0.7222]], "relaxed_in": "r²SCAN+rVV10", "starting_structure": "a calculated one from the Open Quantum Materials Database"}, "ground_state": {"method": "r²SCAN+rVV10", "program": "dft", "energy_above_hull_meV_per_atom": 38, "magnetic_order": "none"}, "notes_on_the_results": {"notes": ["In 10²¹ V/m², Vzz comes out as +2.81 (asymmetry 0.95) at Pd1 and +2.91 (asymmetry 0.48) at Pd2. That isn't given as a value, since it's what is left of large parts that cancel, on which our codes have disagreed.", "By Löwdin's projections, Nb1's d orbitals hold 4.02 electrons, and dxy + dx²−y² − (dxz + dyz)/2 − dz² is −0.15, with z along the axis of Vzz; Nb2's d orbitals hold 4.06 electrons, and dxy + dx²−y² − (dxz + dyz)/2 − dz² is −0.10, with z along the axis of Vzz. These counts move charge from anions to cations, so they compare only between sites with like neighbours, and to about 0.03 electron. A positive imbalance makes Vzz more positive, but uneven p orbitals, which aren't counted, often outweigh it.", "At Se1, Se2, Se3, Se4, Se5 and Se6, a coarser mesh of k-points may change the gradient by up to a quarter, or by 0.04 × 10²¹ V/m² where it is small.", "Where the asymmetry is near 1, Vzz's sign and axis say little."]}, "run_times": {"this_property": ["r²SCAN+rVV10 single point with electric field gradients, 2 runs (19 atoms): 49 s (216 k-points) and 1.7 min (480 k-points) on 16 vCPUs (Intel Xeon).", "r²SCAN+rVV10 single point (19 atoms, 216 k-points): 30 s on 16 vCPUs (AMD EPYC).", "Together these used 48 vCPU-minutes."]}}